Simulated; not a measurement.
{"formula": "CaGe2NbO7", "space_group": "C2", "property": "magnetic ground state among collinear orders", "method": {"name": "r²SCAN", "program": "dft", "known_error": "On insulators without a U in our tests, it told rightly whether a magnet has a net moment or is an antiferromagnet in 124 of 135, missed measured ordered moments by 0.4 μB on average, and gave an order to 9 of 22 that really have none. Its competing phases and elements may have used any of our builds. Put on one zero, their energies agreed within 0.13 meV per atom in nine of ten, but about one magnetic run in fifty ended in another state."}, "notes": ["The moments are spins alone, and a site's is that within a sphere whose radius is about 0.4 of its atom's shortest bond. That holds only a third to three quarters of a 4d or 5d ion's spin."], "caution": "Some of these results are doubtful; see the notes after them.", "structure": {"cell": {"a": 6.924, "b": 8.741, "c": 4.84, "beta": 100.25}, "sites": [["Ca", "2a", 0, 0, 0], ["Ge", "4c", 0.2214, 0.2833, 0.4213], ["Nb", "2a", 0, 0.6082, 0], ["O", "2b", 0, 0.2068, 0.5], ["O", "4c", 0.1113, 0.7926, 0.2665], ["O", "4c", 0.1919, 0.4535, 0.2333], ["O", "4c", 0.2234, 0.6332, 0.7972]], "relaxed_in": "r²SCAN", "starting_structure": "a calculated one from the Alexandria database"}, "values": {"magnetic_order": "ferromagnetic", "kind_of_order_is_decided_in_this_method": true, "net_moment_μB_per_formula_unit": 1.0, "magnetisation_T": 0.081, "site_moments_μB": {"Nb": 0.47}, "list_of_orders": [{"order": "parallel spins", "energy_meV_per_magnetic_atom": 0}, {"order": "spins opposed in none of the Nb–Nb pairs at 4.84 Å and half at 5.58 Å", "energy_meV_per_magnetic_atom": 1.6}, {"order": "spins opposed in none of the Nb–Nb pairs at 4.84 Å and all at 5.58 Å", "energy_meV_per_magnetic_atom": 3.4}, {"order": "spins opposed in half of the Nb–Nb pairs at 4.84 Å and half at 5.58 Å", "energy_meV_per_magnetic_atom": 3.4}, {"order": "spins opposed in all of the Nb–Nb pairs at 4.84 Å and none at 5.58 Å", "energy_meV_per_magnetic_atom": 3.4}]}, "ground_state": {"method": "r²SCAN", "program": "dft", "energy_above_hull_meV_per_atom": 105}, "notes_on_the_results": {"notes": ["By their coarse meshes of k-points, the list's energies can be several meV off.", "This is the lowest state found from eight collinear starts. The list's distances and energies, per Nb, are from rougher runs with fewer k-points, on the structure relaxed from parallel spins. With the full k-points, and relaxed only where that promised a gain, the best other state lies 1.6 meV per Nb higher. The list leaves out further states, from +3.9 up.", "Without a U, the gap in r²SCAN of a compound with moments on an open d shell can be several times too narrow."]}}